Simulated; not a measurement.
{"formula": "SrLaAlS4", "space_group": "P2_1/m", "property": "phonon spectrum", "method": {"name": "harmonic phonons by finite displacements in r²SCAN", "program": "Our DFT code for the forces and phonopy 4.13 for the interpolation, with our own scripts for the force constants and sums", "known_error": "In our tests of r²SCAN, 11 of 136 crystals with a measured structure had an imaginary mode, and in 7 crystals whose lowest mode was at 20i to 73i cm⁻¹, VASP's lay within 9 cm⁻¹ of it."}, "notes": ["The force constants are from frozen waves at 8 distinct wavevectors, on a superlattice that is at least 13 Å across.", "The LO–TO splitting is from Born charges and ε∞ found by perturbation theory in our DFT code with r²SCAN.", "The optical frequencies at Γ are without the shift of the longitudinal modes.", "The zone's boundary is listed only where a wave doubles the cell.", "The dispersion's lines are in the reciprocal axes of the conventional cell, and run from Γ up to the wave that doubles the primitive cell. A point with * is interpolated, which is least sure for the lowest branches, and can make a real mode imaginary. At ζ = 0 the longitudinal modes have their shift for that direction.", "A negative frequency is an imaginary one.", "Wavevectors q are in the reciprocal axes of the conventional cell.", "The remaining notes are on the crystal's structure and ground state.", "The gap in r²SCAN is typically 20 to 30% too narrow, by our tests."], "caution": "Some of these results are doubtful; see the notes after them.", "values": {"has_imaginary_modes": true, "most_imaginary_frequency_cm-1": -58, "most_imaginary_at": "Γ", "highest_frequency_cm-1": 517, "optical_frequencies_at_gamma_cm-1": [-58, 29, 36, 75, 84, 87, 89, 96, 100, 106, 119, 121, 145, 155, 160, 160, 160, 160, 169, 173, 179, 181, 191, 198, 203, 216, 236, 248, 264, 281, 290, 371, 374, 438, 441, 461, 464, 489, 492], "highest_longitudinal_frequency_at_gamma_cm-1": 517, "frequencies_at_zone_boundary_cm-1": {"q = (1/2, 0, 1/2)": [-52, -26, 30, 40, 50, 60, 72, 83, 89, 93, 98, 108, 110, 121, 121, 128, 151, 160, 161, 167, 169, 169, 179, 185, 186, 194, 195, 198, 220, 233, 264, 267, 280, 297, 370, 374, 439, 441, 464, 466, 493, 512], "q = (0, 0, 1/2)": [-51, 25, 33, 53, 55, 56, 67, 83, 84, 95, 96, 102, 116, 118, 121, 131, 154, 159, 160, 162, 178, 179, 180, 185, 185, 186, 191, 202, 218, 236, 264, 264, 283, 289, 372, 375, 439, 439, 464, 487, 491, 492], "q = (1/2, 0, 0)": [-50, -36, 27, 40, 72, 72, 77, 86, 86, 93, 94, 98, 109, 113, 120, 127, 150, 160, 162, 166, 167, 172, 172, 175, 194, 196, 198, 199, 225, 244, 248, 270, 276, 302, 373, 377, 438, 443, 460, 464, 502, 508], "q = (0, 1/2, 0)": [31, 31, 52, 52, 61, 61, 81, 81, 86, 86, 99, 99, 113, 113, 133, 133, 152, 152, 166, 166, 177, 177, 191, 191, 201, 201, 209, 209, 238, 238, 253, 253, 270, 270, 366, 366, 455, 455, 467, 467, 482, 482], "q = (0, 1/2, 1/2)": [36, 36, 49, 49, 77, 77, 85, 85, 91, 91, 104, 104, 105, 105, 127, 127, 155, 155, 163, 163, 177, 177, 195, 195, 205, 205, 212, 212, 236, 236, 251, 251, 264, 264, 366, 366, 450, 450, 473, 473, 483, 483], "q = (1/2, 1/2, 0)": [52, 52, 59, 59, 67, 67, 73, 73, 83, 83, 101, 101, 114, 114, 123, 123, 152, 152, 167, 167, 180, 180, 197, 197, 199, 199, 217, 217, 226, 226, 253, 253, 272, 272, 367, 367, 454, 454, 463, 463, 490, 490], "q = (1/2, 1/2, 1/2)": [53, 53, 59, 59, 68, 68, 75, 75, 86, 86, 98, 98, 115, 115, 121, 121, 155, 155, 167, 167, 178, 178, 196, 196, 200, 200, 212, 212, 227, 227, 254, 254, 273, 273, 365, 365, 456, 456, 462, 462, 489, 489]}, "dispersion_cm-1": {"(ζ, 0, 0)": {"ζ = 0": [-58, 0, 0, 0, 29, 36, 75, 84, 88, 89, 96, 100, 106, 119, 121, 145, 155, 160, 160, 160, 169, 173, 178, 181, 191, 198, 203, 206, 216, 248, 254, 264, 281, 303, 371, 378, 438, 441, 461, 465, 492, 514], "ζ = 1/4*": [-56, -20, 29, 37, 42, 57, 74, 83, 86, 89, 98, 100, 108, 115, 121, 137, 152, 155, 163, 164, 169, 171, 176, 180, 193, 197, 198, 202, 223, 246, 250, 269, 277, 303, 372, 378, 438, 442, 461, 465, 496, 512], "ζ = 1/2": [-50, -36, 27, 40, 72, 72, 77, 86, 86, 93, 94, 98, 109, 113, 120, 127, 150, 160, 162, 166, 167, 172, 172, 175, 194, 196, 198, 199, 225, 244, 248, 270, 276, 302, 373, 377, 438, 443, 460, 464, 502, 508]}, "(0, ζ, 0)": {"ζ = 0": [0, 0, 0, 24, 29, 68, 75, 84, 87, 89, 96, 100, 106, 119, 121, 145, 160, 160, 160, 161, 161, 171, 173, 179, 181, 198, 203, 216, 233, 236, 248, 264, 281, 290, 371, 374, 441, 461, 462, 464, 489, 492], "ζ = 5/24*": [-11, 25, 34, 40, 42, 78, 79, 83, 85, 86, 93, 101, 103, 122, 122, 143, 154, 156, 162, 169, 171, 171, 178, 181, 182, 200, 204, 214, 236, 237, 247, 261, 277, 284, 369, 371, 445, 460, 464, 465, 487, 488], "ζ = 1/4*": [-9, 29, 39, 43, 45, 78, 80, 82, 85, 86, 94, 101, 102, 122, 123, 142, 153, 156, 162, 168, 173, 175, 179, 181, 185, 200, 205, 214, 237, 237, 248, 260, 276, 282, 368, 370, 446, 459, 465, 465, 486, 487], "ζ = 1/2": [31, 31, 52, 52, 61, 61, 81, 81, 86, 86, 99, 99, 113, 113, 133, 133, 152, 152, 166, 166, 177, 177, 191, 191, 201, 201, 209, 209, 238, 238, 253, 253, 270, 270, 366, 366, 455, 455, 467, 467, 482, 482]}, "(0, 0, ζ)": {"ζ = 0": [-58, 0, 0, 0, 29, 36, 75, 84, 88, 89, 96, 100, 106, 119, 121, 152, 155, 160, 160, 160, 169, 173, 177, 181, 191, 198, 203, 203, 216, 238, 261, 264, 281, 294, 371, 374, 438, 441, 461, 487, 492, 494], "ζ = 1/4*": [-55, 21, 32, 32, 38, 52, 70, 80, 90, 90, 94, 98, 113, 120, 121, 144, 155, 160, 160, 161, 172, 174, 178, 183, 191, 195, 195, 202, 217, 237, 262, 264, 282, 292, 371, 375, 438, 440, 463, 487, 491, 493], "ζ = 1/2": [-51, 25, 33, 53, 55, 56, 67, 83, 84, 95, 96, 102, 116, 118, 121, 131, 154, 159, 160, 162, 178, 179, 180, 185, 185, 186, 191, 202, 218, 236, 264, 264, 283, 289, 372, 375, 439, 439, 464, 487, 491, 492]}}, "density_of_states": {"bin_width_cm-1": 40, "percent_of_modes": [4, 11, 17, 9, 19, 10, 8, 2, 0, 5, 0, 9, 5], "percent_imaginary": 1.3}, "mean_frequency_cm-1": null, "zero_point_energy_meV_per_atom": null, "vibrational_entropy_J_per_K_mol_atoms": null, "isochoric_heat_capacity_J_per_K_mol_atoms": null}, "structure": {"cell": {"a": 6.668, "b": 6.667, "c": 8.18, "beta": 107.58}, "sites": [["Sr", "2e", 0.2366, 0.25, 0.434], ["La", "2e", 0.2776, 0.25, 0.9466], ["Al", "2e", 0.7327, 0.25, 0.8066], ["S", "2e", 0.9214, 0.25, 0.0832], ["S", "2e", 0.9314, 0.25, 0.6327], ["S", "4f", 0.4969, 0.0035, 0.246]], "relaxed_in": "r²SCAN", "starting_structure": "a calculated one from the Alexandria database"}, "ground_state": {"method": "r²SCAN", "program": "our DFT code", "energy_above_hull_meV_per_atom": 28, "magnetic_order": "none"}, "notes_on_the_results": {"notes": ["There are imaginary modes at 4 of the 8 wavevectors that were calculated. The lowest calculated mode is 58i cm⁻¹ at Γ. It has 79% of its kinetic energy on S and 16% on La, and moves the atoms mostly along b. S moves furthest. So the crystal would distort at 0 K, unless zero-point motion prevents it. Heat can make such a structure stable, which harmonic phonons can't show.", "The sums over the modes don't count as values, since they need every mode to be real. With every imaginary mode, which is 1.3% of all, taken as a real one of the same size, the sums over the zone give a mean frequency of 203 cm⁻¹, a zero-point energy of 37.8 meV per atom, and at 298 K an entropy of 32.9 and a heat capacity of 22.5 J/(K·mol of atoms). The lowest gap in the spectrum runs from 304 to 365 cm⁻¹."]}, "run_times": {"this_property": ["Our DFT code, r²SCAN single point (14 atoms, 96 k-points): 23 s on 4 vCPUs (AMD EPYC).", "Our DFT code, r²SCAN single point, 109 runs: from 10 s (14 atoms, 96 k-points) to 46 s (28 atoms, 48 k-points) on 16 vCPUs, summing to 47 min.", "Our DFT code, r²SCAN DFPT permittivity and Born charges with their ground state (14 atoms, 48 k-points, further k-points of its own for the field's response): 26 s on 16 vCPUs (AMD EPYC).", "phonopy, phonon spectrum and thermal properties from given force constants (14 atoms): 4 s on 4 vCPUs (AMD EPYC).", "phonopy, phonon density of states from given force constants (14 atoms): 2 s on 4 vCPUs (AMD EPYC).", "phonopy, phonon dispersion from given force constants (14 atoms): 2 s on 4 vCPUs (AMD EPYC).", "Together these used 13 vCPU-hours."]}}